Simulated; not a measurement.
{"formula": "Mg3Nb2O8", "space_group": "Cmce", "property": "vacancy", "of": {"defect": "O vacancy", "site": ["O", "16g", 0.2418, 0.1162, 0.4917], "charge": 0}, "method": {"name": "r²SCAN supercell, relaxed in a fixed cell", "program": "dft", "known_error": "In 25 pure metals the vacancy's energy was 0.3 eV from the measured one on average and up to 1.1 eV off, and O's in twelve oxides 0.8 eV and up to 1.9; no alloy or metallic compound was checked, and of magnetic compounds only two oxides, whose O vacancies were 0.3 and 0.9 eV too high."}, "notes": ["It is in a supercell of 78 atoms that repeats every 10.5 Å.", "In the compound the chemical potential of O is at most its element's, and wherever it is lower, the vacancy costs less by as much.", "Only the neutral defect was calculated, though in a crystal with a gap a charged one may cost less.", "An element's sites are numbered in the order in which the structure lists them.", "The remaining notes are on the crystal's structure and ground state.", "In a wide-gap oxide of Ti, V, Nb, Ta, Mo or W, the gap in r²SCAN is typically 0 to 15% below the measured edge of absorption, by our tests."], "values": {"formation_energy_with_its_atom_put_in_its_element_eV": 6.23, "the_same_with_no_atom_moved_eV": 6.53, "element_as": "O₂ molecules", "change_of_net_moment_muB": 0.0}, "structure": {"cell": {"a": 6.124, "b": 11.861, "c": 8.574}, "sites": [["Mg", "4a", 0, 0, 0], ["Mg", "8e", 0.25, 0.1305, 0.25], ["Nb", "8f", 0, 0.1246, 0.6176], ["O", "8f", 0, 0.0012, 0.2423], ["O", "8f", 0, 0.2434, 0.2322], ["O", "16g", 0.2418, 0.1162, 0.4917]], "relaxed_in": "r²SCAN", "starting_structure": "a guess, made by putting other elements into another crystal's structure, and relaxing or resizing it with learned potentials"}, "ground_state": {"method": "r²SCAN", "program": "dft", "energy_above_hull_meV_per_atom": 46, "magnetic_order": "none"}, "notes_on_the_results": {"notes": ["Of the sites that DFT relaxed, the cheapest is O3.", "Relaxing moves the nearest atoms: 1 Nb by 0.42 Å outwards; 2 Mg by 0.19 Å outwards on average. The only distance that shortens by 0.4 Å or more, to under 3.6 Å, is Nb–Nb, from 3.81 to 3.21 Å.", "The crystal's gap in r²SCAN is 4.99 eV, and the vacancy leaves 2.0 electrons in it, about 2.8 eV above the valence band. Its empty levels lie down to about 0.2 eV under the conduction band.", "A learned potential (PET-OMat) gave DFT its first guesses, and found no other low minimum by pushing the atoms around this vacancy. From the undistorted crystal, DFT reached the same energy. Also relaxed: O2, 0.28 eV higher (its largest move is Nb's 0.11 Å and its highest filled level lies about 2.8 eV above the valence band); O1, 0.55 eV higher (its largest move is Nb's 0.12 Å and its highest filled level lies about 2.8 eV above the valence band)."]}, "run_times": {"this_property": ["The learned potential PET-OMat, relaxations of a supercell with a vacancy (77 atoms, 3 defect positions): 91 s on 16 vCPUs (AMD EPYC).", "r²SCAN relaxation in a fixed cell, 5 runs (6 k-points): from 20 s (78 atoms, 5 steps) to 56 s (77 atoms, 9 steps) on 16 vCPUs (Intel Xeon), summing to 3.5 min.", "r²SCAN single point, 13 runs: from 8 s (77 atoms, 6 k-points) to 57 s (77 atoms, 6 k-points, spin-polarised) on 16 vCPUs, summing to 5.5 min.", "r²SCAN single point (26 atoms, 18 k-points): 9 s on 4 vCPUs (Intel Xeon).", "Together these used 2.8 vCPU-hours.", "Its runs, timed or not, include those on the perfect crystal, but not any shared ones behind its element's energy."]}}